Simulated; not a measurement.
{"formula": "SrLaMgTaO6", "space_group": "Pc", "property": "point defect", "of": {"defect": "O vacancy", "site": ["O", "2a", 0.0004, 0.4804, 0.7882]}, "method": {"name": "r²SCAN supercell at one k-point, searched from several starting structures in PBEsol, corrected for its size, and set against HSE06's band edges", "program": "VASP 6.6.1, with our DFT code for the band edges and the permittivity, our DFT code for the search for higher spins, and pydefect 0.10.1 for the correction", "known_error": "Seven anion vacancies' levels were 0.6 eV from measured ones on average; formation energies were 0.5 eV off for Schottky and Frenkel pairs, nearly all in halides, and a like calculation of neutral oxygen vacancies was 0.8 eV off."}, "notes": ["The remaining notes are on the crystal's structure and ground state.", "In a wide-gap oxide of Ti, V, Nb, Ta, Mo or W, the gap in r²SCAN is typically 0 to 15% below the measured edge of absorption, by our tests."], "caution": "Some of these results are doubtful; see the notes after them.", "structure": {"cell": {"a": 5.629, "b": 5.666, "c": 9.751, "beta": 125.24}, "sites": [["Sr", "2a", 0, 0.2248, 0], ["La", "2a", 0.4856, 0.2854, 0.4982], ["Mg", "2a", 0.2448, 0.248, 0.7501], ["Ta", "2a", 0.7448, 0.247, 0.2497], ["O", "2a", 0.0004, 0.4804, 0.7882], ["O", "2a", 0.068, 0.0427, 0.2914], ["O", "2a", 0.4407, 0.4652, 0.2169], ["O", "2a", 0.5013, 0.0345, 0.7092], ["O", "2a", 0.5651, 0.2691, 0.0067], ["O", "2a", 0.9074, 0.2355, 0.4943]], "relaxed_in": "r²SCAN", "starting_structure": "a calculated one from the Materials Project"}, "values": {"host_band_gap_eV": 5.8, "stable_charges": [2, 1, 0, -1, -2], "transition_levels": [{"charges": "+2/+1", "above_valence_band_eV": 3.54, "below_conduction_band_eV": 2.26}, {"charges": "+1/0", "above_valence_band_eV": 4.33, "below_conduction_band_eV": 1.47}, {"charges": "0/-1", "above_valence_band_eV": 5.1, "below_conduction_band_eV": 0.7}, {"charges": "-1/-2", "above_valence_band_eV": 5.67, "below_conduction_band_eV": 0.13}], "formation_energy_with_fermi_level_at_valence_band_top_eV": {"+2": -6.23, "+1": -2.69, "0": 1.64, "-1": 6.74, "-2": 12.41}, "formation_energy_with_fermi_level_in_mid_gap_eV": -0.43, "growth_for_these_energies": {"favours_the_defect": "most", "chemical_potentials_from_elements_at_0_K_eV": {"O": -5.12}, "in_equilibrium_with": ["elemental Ta", "solid Sr₃MgTa₂O₉ from our own calculations", "solid La₂O₃ from the Materials Project", "solid MgO from the Materials Project"]}, "opposite_growth": {"chemical_potentials_from_elements_at_0_K_eV": {"O": -1.1}, "in_equilibrium_with": ["O₂ gas at 1000 K and 1 bar"], "adds_to_formation_energy_eV": 4.02}, "unpaired_electrons": {"+2": 0, "+1": 1, "0": 0, "-1": 1, "-2": null}, "capture_of_a_carrier": {"charge_before": 1, "captures": "hole", "zero_phonon_line_eV": 3.54, "relaxation_energy_eV": null, "mean_phonon_energy_meV": null, "huang_rhys_factor": null, "classical_barrier_to_nonradiative_capture_eV": null, "emission_peak_if_radiative_eV": null, "emission_width_at_300_K_eV": null}}, "ground_state": {"method": "r²SCAN", "program": "our DFT code", "energy_above_hull_meV_per_atom": 0, "magnetic_order": "none"}, "notes_on_the_results": {"notes": ["Charges from +2 to −2 were calculated, in a supercell of 80 atoms whose images lie 11.3 Å apart. There, at one mean-value k-point, away from Γ, VASP relaxed 14 defect structures with PBEsol, and then, with r²SCAN, the best at each charge that the defect held. A relaxation stops, often at its first step in the second functional, once it is predicted to gain under 4 meV more in the first or 8 meV in the second, and that gain is counted. One that runs out of steps may have up to 50 meV left. The size correction (after Kumagai and Oba) uses a static permittivity of 23 to 25 by axis. Of three sites it is on the one that is lowest at a charge of +2, by 0.05 and 0.11 eV in PBEsol. Its other charges were started only there, and on another site its levels may differ. Of the six sites that O has, only three were calculated.", "Aligned by the mean electrostatic potential, HSE06's valence-band top lies 0.75 eV below r²SCAN's, and its conduction-band bottom 0.41 eV above r²SCAN's, whose gap is 4.65 eV with the supercell's settings. These values leave out spin–orbit coupling, which narrows the ground state's gap by 0.04 eV. Unless it is said below, a deep level stays put while those edges move, so its depth changes by that edge's shift.", "At a charge of +2, its nearest Ta (at first 1.99 Å away) moves about 0.2 Å outwards, and its nearest Mg (at first 2.09 Å away) moves about 0.2 Å outwards. At a charge of +1, with one unpaired electron and 48% of the atoms' spin on one Ta and two La, its nearest Ta (at first 1.99 Å away) moves about 0.15 Å outwards, and its nearest Mg (at first 2.09 Å away) moves about 0.1 Å outwards. At a charge of 0, its nearest Ta (at first 1.99 Å away) moves by under 0.05 Å on average, and its nearest Mg (at first 2.09 Å away) moves by under 0.05 Å on average. At a charge of −1, with one unpaired electron and 67% of the atoms' spin on one Ta, its nearest Ta (at first 1.99 Å away) moves about 0.15 Å inwards, and its nearest Mg (at first 2.09 Å away) moves by under 0.05 Å on average. At a charge of −2, with two unpaired electrons and 67% of the atoms' spin on one Ta, its nearest Ta (at first 1.99 Å away) moves about 0.25 Å inwards, and its nearest Mg (at first 2.09 Å away) moves about 0.05 Å inwards.", "Where a closed shell's last filled and first empty orbitals lay close in energy and were at least partly localised, our DFT code relaxed it in r²SCAN both without spin and as a triplet. For the charge of −2, where they lay 0.31 eV apart, the triplet was then relaxed in VASP too, and there it lies 0.10 eV lower than the closed shell, and so takes its place. So the spin at −2 is unsure in r²SCAN. No state with opposed spins and no net moment was sought.", "At a charge of +1 the defect can capture a hole from the valence-band top, which frees 3.54 eV. The energy that the atoms then give to phonons is too sensitive to the small forces that were left on the initial structure, so it isn't given, and nor is what follows from it. Any error in HSE06's gap passes into these energies. The hole is taken from its band's edge, though by this method it first traps itself in this crystal, by 0.72 eV, which would lower the zero-phonon line by as much.", "Much of the conduction-band bottom lies on La, whose 4f levels r²SCAN misplaces, so the defect's levels are less sure than usual. That near the conduction-band bottom, and at so high a charge, (−1/−2) may not lie in the gap at all, given the error of the correction for the cell's size.", "O₂ is taken as no richer than at 1000 K and 1 bar, and all else is at 0 K. With the Fermi level less than 3.11 eV above the valence-band top its energy is below zero, so it would form until it had pushed the Fermi level back.", "The level (−1/−2) lies inside r²SCAN's own conduction band, and would leave the gap if it moved with that edge to HSE06's. By this method, the last electron at a charge of −1 and −2 is bound hardly more deeply, if at all, than one that traps itself in the perfect crystal, which gains 0.68 eV with its self-interaction avoided. So it may belong or pass to the host, and those charges may not be stable. Each charge's spin was chosen at a k-point that splits degenerate levels, and in PBEsol unless another came close there or a triplet was run as above, so a higher one may be the true one. In such a compound of Ta, HSE06's gap may be too wide as well as too narrow, and the levels' depths err with it. The edges' error also passes into the formation energies of charged states, and of those with a shallow or localised carrier."]}, "run_times": {"this_property": ["Our DFT code, r²SCAN single point (20 atoms, 36 k-points): 13 s on 4 vCPUs (Intel Xeon).", "Our DFT code, HSE06 single point with band energies (20 atoms, 24 k-points, bands at 2 k-points): 91 s on 16 vCPUs (AMD EPYC).", "Our DFT code, r²SCAN single point with band energies (20 atoms, 80 k-points, bands at 4 k-points): 25 s on 4 vCPUs (Intel Xeon).", "Our DFT code, r²SCAN DFPT Γ-point phonons, permittivity and Born charges with their ground state (20 atoms, 36 k-points, further k-points of its own for the field's response): 65 s on 16 vCPUs (AMD EPYC).", "pydefect, finite-size charge corrections, 19 runs: 2 to 4 s each on 4 vCPUs, summing to 51 s.", "Our DFT code, r²SCAN relaxation of a supercell's atoms, to compare its spins, 2 runs (79 atoms, 1 k-point): 92 s (2 steps) and 8.7 min (spin-polarised, 5 steps) on 4 vCPUs (Intel Xeon).", "Its runs, timed or not, include those on the perfect crystal, and any on an element, but not those behind its hull of competing phases."]}}